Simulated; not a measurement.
{"formula": "Pu2TcH6", "space_group": "Fm-3m", "property": "band gap", "method": {"name": "HSE06, without phonons or spin–orbit coupling", "program": "dft"}, "notes": ["HSE06 exaggerates a metal's splitting of the spins, and can make a half-metal of one that really has no such gap, or no moments.", "The remaining notes are on the crystal's structure and ground state.", "A partly filled 5f shell has several states in r²SCAN, and a calculation can end in one that is up to 0.1 eV per atom above the lowest, with another gap and another ranking of the magnetic orders. In our tests, r²SCAN's volumes for metals with moments on plutonium ran from 6% too small to 10% too large.", "The ground state's moments on plutonium are the spins alone, without the orbital moments that spin–orbit coupling brings. The real moments on plutonium, and their order, may be quite different, and in many such metals they vanish.", "DFT can miss strong correlation in the 5f bands of plutonium, so the real states at the Fermi level may be quite different.", "r²SCAN can give a metal moments that are too large, or that the real one lacks, and can choose the wrong order."], "caution": "Some of these results are doubtful; see the notes after them.", "structure": {"cell": {"a": 7.309}, "sites": [["Pu", "8c", 0.25, 0.25, 0.25], ["Tc", "4a", 0, 0, 0], ["H", "24e", 0.2443, 0, 0]], "relaxed_in": "r²SCAN", "starting_structure": "a calculated one from the Alexandria database"}, "values": {"band_gap_eV": 0.0, "gap_of_one_spin_eV": 3.08}, "ground_state": {"method": "r²SCAN", "program": "dft", "energy_above_hull_meV_per_atom": 20, "band_gap_eV": 0.0, "band_gap_with_spin_orbit_eV": 0.0, "magnetic_order": "ferromagnetic", "kind_of_order_is_decided_in_this_method": false}, "notes_on_the_results": {"notes": ["It is a half-metal in HSE06: the minority spin has a gap of 3.08 eV, with the Fermi level about 2.0 eV above the gap's lower edge.", "HSE06's state is the lower of two that were found with the d or f orbitals filled differently, by 54 meV per atom.", "In r²SCAN it is a half-metal too.", "The remaining notes are on the crystal's structure and ground state.", "Spin–orbit coupling takes the ground state's density of states at the Fermi level from 1.06 to 0.66 per eV per atom. So large a change may come from a sharp peak, and is then unreliable."], "on_the_method": {"known_error": "In our tests HSE06 and r²SCAN disagreed on which magnets are half-metals, as on Co₂MnSi and Co₂FeSi, and we have no test of one spin's gap against measurement."}}, "run_times": {"this_property": ["HSE06 single point with band energies, 2 runs (9 atoms, 6×6×6 k-mesh, bands at 11 k-points, spin-polarised): 5.5 to 6.6 min each on 16 vCPUs (Intel Xeon).", "PBEsol+U single point, 9 runs (9 atoms, 3×3×3 k-mesh, spin-polarised): 5 to 22 s each on 4 vCPUs (Intel Xeon), summing to 85 s.", "PBEsol+U search for the lowest filling of the orbitals (9 atoms, 3×3×3 k-mesh, spin-polarised, light settings): 2.2 min on 4 vCPUs (Intel Xeon).", "HSE06 single point with band energies, with its SCF unconverged, 4 runs (9 atoms, 6×6×6 k-mesh, bands at 11 k-points, spin-polarised): 75 s to 2.6 min each on 16 vCPUs (Intel Xeon), summing to 7.3 min.", "Together these used 5.4 vCPU-hours."]}}